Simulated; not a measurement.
{"step": "CH3CH(CH3)OH* → CH3C(CH3)OH* + H*", "covered_by": "acac*, 4 in the cell, or 2.3 a nm²", "abbreviations": {"acac": "acetylacetonate, C5H7O2"}, "face": "Mo(110)", "about": "Part of a network of reactions for the thermal atomic layer deposition of Mo on itself. The slab was cut from the crystal at rev-vdW-DF2's lattice (a = 3.149 Å), and is 6.7 Å thick, with its lowest 50% of atoms held. In rev-vdW-DF2's tests of this slab with Cl, CO and an adatom, a finer k-mesh than the energies' moved an energy of adsorption by up to 0.03 eV (1.5%), a wider cell (where the site was the same) by 0.02 eV (0.8%), and more held layers by 0.02 eV (0.9%), where the percentages are of those energies' mean size. ", "method": "Plane-wave PAW DFT in our DFT code. rev-vdW-DF2 made the structures and vibrations, from starts that learned potentials proposed, and r²SCAN+rVV10, optB88-vdW and RPBE are single points on those structures. optB88-vdW is close kin to rev-vdW-DF2, so their agreement shows little. RPBE has no dispersion, so it binds large fragments too weakly, to the slab and to each other. A star marks what is adsorbed. Energies are electronic, with no zero-point energy unless they say so. PET-MAD ran with D3 dispersion. The slab is Mo100, with its lowest 50 atoms held, in a cell of 1.75 nm² by 25 Å, with a dipole correction. Its k-mesh is 2×2 shifted for structures and 3×3 for energies, which are extrapolated from a Gaussian smearing of 0.2 eV. Each energy had a search for lower electronic states. rev-vdW-DF2's also tested for a magnet, and the other methods have spin only where it found one. In a bond or a structure the slab's atoms are marked (s) and the layer's (l), and z is from the slab's highest atom under the layer alone. Atoms count as bonded within 1.22 times the sum of their covalent radii plus 0.1 Å, and hollows of different stacking aren't told apart. Wavenumbers are with the slab held still, so by the reduced mass the stretch of a bond to one of its atoms is too low, by up to about half where that atom is much the lighter. The layer is held still too, so the stretch of a heavy atom's bond to one of its light atoms can be several times too low. The layer's copies are spectators, and whatever the equation names is added to them. Every structure has that same count, which stay whole on the slab but are arranged anew, and its energy is taken against the layer alone, as its own search arranged it, which needn't be the lowest way. What is added can squeeze the spectators into the rest of a small cell, which can cost more than on a wide face at this coverage. Only a metal atom that is added, bare or in a complex, may bond to spectators, and not if one of its ligands is their like. Any other bond to one counts as another species, and so as another step. Whether such a layer would form, or last at a process's temperature, isn't tested here. Each reactant and product is at its lowest found, in a cell of its own with the whole layer.", "the_layer_alone_in_rev-vdW-DF2": {"copies_by_their_bonds": {"C to 1 Mo (×2); C to 2 Mo; O to 2 Mo (×2)": 3, "C to 2 Mo (×3); O to 2 Mo; O to 3 Mo": 1}}, "search": "The learned potential PET-MAD began 18 scans and 40 guesses with the bonds half made, tried tops in 64 further arrangements of the spectators, and refined the lowest. DFT tried 3 of its lowest paths, and a lower one may exist. Moves between sites, of the spectators too, are taken to be faster than the step.", "known_errors": ["Against 15 barriers of small molecules on Ru, Rh, Ir and NiAl, derived from measurements (three are those of functionals that match molecular beams, one of them RPBE), the mean absolute error was 0.41 eV (46% of the mean size) in rev-vdW-DF2, 0.50 (55%) in r²SCAN+rVV10, 0.35 (39%) in optB88-vdW and 0.16 (18%) in RPBE. On average rev-vdW-DF2 put the 7 from the gas 0.56 eV (77%) too low, the 5 splittings on the surface 0.29 eV (31%) too low and the 3 recombinations 0.28 eV (22%) too high. In rev-vdW-DF2, 29 differences between them of over 0.2 eV (0.87 on average) were 58% off, and 86% had the right sign. So rev-vdW-DF2 missed our pass mark (0.2 eV and 25%, with differences under 50% off and 85% right in sign). RPBE met it. Trends between faces are barely tested. No measured case had a halogen, a precursor or a large ligand, or was on Mo or a silicide.", "That check is of clean faces. Among spectators only two values were checked, water's binding among O on Ru and CO's barrier to burning among O on Rh (with 0.44 of a layer, against the measured 0.5), and the mean absolute error was 0.18 eV (20% of the mean size) in rev-vdW-DF2, 0.33 (37%) in r²SCAN+rVV10, 0.18 (21%) in optB88-vdW and 0.27 (30%) in RPBE. These are too few for a pass.", "A lower arrangement may exist. A fragment that is no step's reactant has seldom had such a start.", "Of 161 random states and tops on covered faces, a search twice as long from another seed found one lower by over 0.1 eV for 29 (18%), by 1.12 eV at most, and only a higher one for 25. It found one for 1 of the 2 that had none.", "In 14 random cases with no spin in the narrower cells, VASP's r²SCAN+rVV10 gave the saddles' heights over their two ends within 0.008 eV of this program's on average (1.0% of their mean size), and 0.04 eV at worst."], "outcome": "The top is a saddle that was converged on DFT's forces, with a negative curvature along its mode. DFT relaxations from its two sides gave the structures before and after it. Those could stop at 0.05 eV/Å, so either may be a shelf and no true minimum.", "top_above_the_reactants_eV": {"covered": {"rev-vdW-DF2": 1.22, "r²SCAN+rVV10": 1.16, "optB88-vdW": 1.46}, "clean": {"rev-vdW-DF2": 0.88, "r²SCAN+rVV10": 0.92, "optB88-vdW": 0.95, "RPBE": 1.1}}, "top_above_the_free_molecule_eV": {"covered": {"rev-vdW-DF2": 0.6, "r²SCAN+rVV10": 0.32, "optB88-vdW": 0.8, "RPBE": 2.19, "range": "1.87 eV, 191% of their mean size (0.48 eV without RPBE)", "signs": "agree"}, "clean": {"rev-vdW-DF2": -0.15, "r²SCAN+rVV10": -0.27, "optB88-vdW": -0.13, "RPBE": 0.97}}, "rise_of_the_top_from_the_clean_face_eV": {"rev-vdW-DF2": 0.75, "r²SCAN+rVV10": 0.59, "optB88-vdW": 0.93, "RPBE": 1.23, "range": "0.64 eV, 73% of their mean size (0.34 eV without RPBE)", "signs": "agree"}, "rates": {"about": "By transition-state theory, at kT/h over the highest in free energy of the top and the two sides, with no tunnelling, diffusion or count of equivalent paths. Where two fragments meet, a constant is per site, and is to be multiplied by both coverages. The adsorbate's atoms vibrate harmonically on a rigid slab, with imaginary modes and those under 50 cm⁻¹ raised to that, which understates the entropy of what is loosely bound. They leave out the layer's own vibrations and the entropy of its arrangements. The products apart have no energy here, so no rise to them is counted.", "°C": [200, 300, 400], "forward": {"rev-vdW-DF2_zero_point_change_to_the_top_eV": -0.21, "rev-vdW-DF2_prefactor_over_the_top_at_300_°C_per_s": "6.8e+12", "log10_rate_constant_per_s": {"rev-vdW-DF2": [2.0, 4.0, 5.4], "r²SCAN+rVV10": [2.7, 4.5, 5.8], "optB88-vdW": [-0.5, 1.9, 3.6], "RPBE": [0.5, 2.8, 4.3], "range": [3.2, 2.6, 2.2], "range_without_RPBE": [3.2, 2.6, 2.2]}}, "from_the_gas": {"about": "Of an ideal gas that is trapped at every collision, and then either leaves or takes this step, on 15 sites a nm². It assumes a free way to where the path begins, which may be a ready hole in the layer, so the real chance may be orders of magnitude lower.", "collisions_per_site_and_s_at_10_Pa": [10000.0, 9500.0, 8700.0], "log10_chance_per_collision_if_the_way_in_is_free": {"rev-vdW-DF2": [-9.5, -8.5, -7.8], "r²SCAN+rVV10": [-6.5, -6.0, -5.7], "optB88-vdW": [-11.7, -10.3, -9.3], "RPBE": [-26.5, -22.5, -19.7], "range": [20.0, 16.5, 14.0], "range_without_RPBE": [5.2, 4.3, 3.6]}}}, "in_rev-vdW-DF2": {"apart": {"CH3CH(CH3)OH*": "O to 2 Mo", "H*": "H to 3 Mo"}, "along_the_path": {"before": {"eV_against_the_top_on_the_structures_mesh": -0.82, "parting_C5–H6_Å": 1.13, "bonded": "O to 1 Mo"}, "top": {"eV_against_the_top_on_the_structures_mesh": 0.0, "parting_C5–H6_Å": 1.5, "bonded": "C to 1 Mo; H to 1 Mo; O to 1 Mo"}, "after": {"eV_against_the_top_on_the_structures_mesh": -1.02, "parting_C5–H6_Å": 2.74, "bonded": "C to 1 Mo; H to 3 Mo; O to 1 Mo"}}, "at_the_top": {"bonds_to_the_slab_Å": {"C5–Mo(s)": [2.49], "H6–Mo(s)": [1.8], "O11–Mo(s)": [2.37]}, "own_bonds_Å": {"C1–C5": 1.51, "C5–C7": 1.52, "C5–O11": 1.49}, "bader_charge_e": -0.38, "bader_charges_e": {"C1": 0.02, "C5": 0.22, "C7": 0.01, "O11": -1.04}, "work_function_eV": {"the_layer_alone": 3.74, "with_it": 3.44}, "wavenumbers_cm-1": "1046i 70 88 111 170 202 235 257 292 386 411 493 517 623 678 876 912 980 1065 1081 1112 1269 1339 1354 1403 1410 1423 1436 1777 2868 2906 2940 2969 2993 3004 3201", "to_the_nearest_spectators_Å": ["H10–H(l) 2.31", "H12–H(l) 2.42", "O11–H(l) 2.45"]}}, "notes": ["Some of the clean face's values are from a cell of another width.", "In RPBE the reactant lies above the free molecule at this structure, so barriers and rates from that state mean little there."], "run_times": ["a search for a fragment's layers with the learned potential PET-MAD (212 atoms): 4,289 s on 16 vCPUs (AMD EPYC).", "anneals by molecular dynamics, and relaxations with a learned potential, and not DFT (156 atoms): 136 s on one shared H100.", "relaxations with a learned potential, and not DFT (156 atoms): 3 s on one shared H100.", "rev-vdW-DF2 relaxation of a slab in our DFT code, 4 runs (156 atoms): 498 to 811 s each on 16 vCPUs (AMD EPYC).", "a run of our DFT code that needed more memory, 3 runs (156 to 168 atoms): 304 to 602 s each on 16 vCPUs (AMD EPYC, Intel Xeon).", "rev-vdW-DF2 single point on a slab in our DFT code, with a search for lower electronic states, 3 runs (156 to 168 atoms): 387 to 485 s each on 32 vCPUs (AMD EPYC).", "a search for a fragment's poses with the learned potential PET-MAD (112 atoms): 596 s on 16 vCPUs (AMD EPYC).", "a search for a step's saddles with the learned potential PET-MAD, 2 runs (112 to 168 atoms): 1,649 to 2,188 s each on 16 vCPUs (AMD EPYC, Intel Xeon).", "a search for a fragment's poses among spectators with the learned potential PET-MAD (168 atoms): 1,499 s on 16 vCPUs (AMD EPYC).", "rev-vdW-DF2 search for a saddle and its ends in our DFT code, with the learned potential PET-MAD choosing the steps (168 atoms): 2,946 s on 16 vCPUs (AMD EPYC).", "r²SCAN+rVV10 single point on a slab in our DFT code, with a search for lower electronic states, 2 runs (156 to 168 atoms): 420 to 493 s each on 16 vCPUs (AMD EPYC, Intel Xeon).", "optB88-vdW single point on a slab in our DFT code, with a search for lower electronic states, 2 runs (156 to 168 atoms): 179 to 290 s each on 16 vCPUs (AMD EPYC, Intel Xeon).", "RPBE single point on a slab in our DFT code, with a search for lower electronic states, 2 runs (156 to 168 atoms): 115 to 149 s each on 16 vCPUs (AMD EPYC).", "rev-vdW-DF2 single point on a slab in our DFT code, with a search for lower electronic states (156 atoms): 78 s on 16 vCPUs (AMD EPYC).", "rev-vdW-DF2 force constants of an adsorbate by finite differences in our DFT code, 2 runs (168 atoms): 2,731 to 4,070 s each on 16 vCPUs (Intel Xeon)."]}